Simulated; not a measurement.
{"formula": "NiRh", "space_group": "C2/m", "property": "plasma frequency and Fermi velocity", "method": {"name": "r²SCAN", "program": "The DFT code and BoltzTraP2 26.3.1", "known_error": "In our tests on 28 metals, its plasma frequencies missed the measured ones by 13% in the median and were mostly too high, most of all in the magnets Fe and FeSn, at 1.7 and 2.6 times the measured."}, "notes": ["BoltzTraP2 interpolated the bands from 3007 irreducible k-points. The sums over the Fermi surface are at 300 K, without spin–orbit coupling. The plasma frequency is Drude's, unscreened. All electrons are taken to have one mean free path λ, which isn't calculated. Correlations that make electrons heavier are left out.", "These are the figures of the magnetic order that is given, and can change much with that order.", "The remaining notes are on the crystal's structure and ground state.", "r²SCAN can give a metal moments that are too large, or that the real one lacks, and can choose the wrong order."], "caution": "The crystal's structure or ground state is in some doubt; see the notes after the results.", "values": {"plasma_frequency_eV": 5.87, "rms_fermi_velocity_1e5_m_per_s": 3.65, "resistivity_times_mean_free_path_1e-16_ohm_m2": 5.91, "lowest_plasma_frequency_eV": 4.85, "highest_plasma_frequency_eV": 6.85, "resistivity_times_mean_free_path_along_best_axis_1e-16_ohm_m2": 4.54, "resistivity_times_mean_free_path_along_worst_axis_1e-16_ohm_m2": 7.48, "spin_polarisation_of_current_percent": -11}, "structure": {"cell": {"a": 8.644, "b": 2.622, "c": 4.457, "beta": 100.55}, "sites": [["Ni", "4i", 0.1275, 0, 0.3781], ["Rh", "4i", 0.377, 0, 0.1339]], "relaxed_in": "r²SCAN", "starting_structure": "a calculated one from the Alexandria database"}, "ground_state": {"method": "r²SCAN", "program": "dft", "energy_above_hull_meV_per_atom": 33, "magnetic_order": "ferromagnetic"}, "notes_on_the_results": {"notes": ["The plasma frequency is 6.85 eV along b, 5.73 at 3° from the normal to the ab plane and 4.85 at 3° from a, with a root mean square of 5.87.", "The resistivity times λ is 4.54 × 10⁻¹⁶ Ω m² along b, 6.51 at 5° from the normal to the ab plane and 7.48 at 5° from a, with a harmonic mean of 5.91.", "The mean plasma frequency is 3.91 eV for the majority spin and 4.37 eV for the minority spin, which add in squares. In these sums the two spins have 0.38 and 0.84 states per eV and atom, with root-mean-square velocities of 4.34 and 3.29 × 10⁵ m/s. With one relaxation time, the current's spin polarisation is 11%, in favour of the minority spin.", "The remaining notes are on the crystal's structure and ground state.", "The ground state leaves out spin–orbit coupling, which is strong on Rh, and can change or remove the moments, and with them the order and any gap."]}, "run_times": {"this_property": ["r²SCAN single point with band energies, 9 runs (4 atoms, 4,320 k-points, spin-polarised): from 23 s (bands at 751 k-points) to 59 s (bands at 752 k-points) on 16 vCPUs (Intel Xeon), summing to 5.6 min.", "BoltzTraP2, band interpolation and Boltzmann transport, 3 runs (4 atoms): from 23 s (15 bands, 457 irreducible k-points) to 61 s (17 bands, 3,007 irreducible k-points) on 4 vCPUs (Intel Xeon), summing to 1.9 min.", "Together these used 98 vCPU-minutes."]}}